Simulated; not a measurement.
{"series": "surface segregation, as the dopant changes (crystal: Si; face: (001)-2×1; cover: none; strain: strained by +1.5% in its plane)", "what_changes": "the dopant", "about": "These values are gathered from the members' own records, and the series may have further members that aren't given here. A pair of members is compared in the methods that have both. The methods disagree on it if two put it in opposite orders, each by more than any stated margin, and it's otherwise too close to tell if one is within that margin. Signs are counted likewise. A percentage is null where the mean size is within the margin. Agreement between methods doesn't show that they're right.", "quantities": [{"quantity": "the segregation energy from a deep layer to the lowest site in the outermost layer of the atoms that it replaces, with any cover left in place, in eV", "methods_and_checks": ["Plane-wave PAW DFT on slabs in VASP 6.6.1, with no zero-point terms. The structures were relaxed with r²SCAN+rVV10, and any other method is a single point on those. This sort of step missed our check against measurements. Against 6 measured segregation enthalpies on Si(001) and Ge(001), r²SCAN+rVV10 was off by 0.29 eV on average (53% of their mean size), and too low in 4. On the same structures the error was 0.30 eV (53%) in HSE06-D3(BJ), 0.26 eV (47%) in rev-vdW-DF2, 0.28 eV (51%) in RPBE. Of 9 differences over 0.3 eV between those cases, r²SCAN+rVV10 had the right sign in 8, and was off by 0.39 eV (72%) on average. The references are all one laboratory's, from growth that may not have reached equilibrium, and no compound was checked. These checks, and any counts of repeated searches, are from calculations in our DFT code, another code. On our DFT code's structures for 81 cases, VASP's barriers and energies differed from that code's by a mean 0.016 eV in r²SCAN+rVV10 (1.4% of their mean size), by 0.009 eV or less in HSE06-D3(BJ) and RPBE (under 1%), and by 0.031 eV in rev-vdW-DF2 (3%). In the 38 quickest of 64 cases that were repeated whole, r²SCAN+rVV10's values differed by a median 0.013 eV (1%). But three of those searches ended with another path or site, and had values up to fourfold, or 1.5 eV, apart. RPBE has no dispersion term, so can put a state that dispersion binds, as it does a large adsorbed molecule, far too high. The methods' agreement is therefore also counted without it. "], "members": [{"member": "As", "note": "Its own record lists a doubt. Its deep reference's carrier lies at the surface, so the value depends on that depth.", "r²SCAN+rVV10": -1.29, "HSE06-D3(BJ)": -1.25, "rev-vdW-DF2": -1.12, "RPBE": -1.15}, {"member": "C", "r²SCAN+rVV10": -1.02, "HSE06-D3(BJ)": -0.95, "rev-vdW-DF2": -0.84, "RPBE": -0.92}, {"member": "P", "note": "Its own record lists a doubt. Its deep reference's carrier lies at the surface, so the value depends on that depth.", "r²SCAN+rVV10": -1.11, "HSE06-D3(BJ)": -1.1, "rev-vdW-DF2": -0.9, "RPBE": -0.96}], "agreement": {"margin": 0.03, "all methods but RPBE": {"on_each_member's_sign": {"agree": 3, "disagree": 0}, "on_each_pair's_order": {"agree": 3, "disagree": 0}}, "all methods": {"on_each_member's_sign": {"agree": 3, "disagree": 0}, "on_each_pair's_order": {"agree": 3, "disagree": 0}}, "HSE06-D3(BJ) against r²SCAN+rVV10": {"on_each_member's_sign": {"agree": 3, "disagree": 0}, "on_each_pair's_order": {"agree": 3, "disagree": 0}, "mean_difference": 0.04, "mean_absolute_difference_as_percent_of_the_mean_size": 3.5, "mean_absolute_difference_in_changes_between_members_as_percent_of_their_mean_size": 22.2}, "rev-vdW-DF2 against r²SCAN+rVV10": {"on_each_member's_sign": {"agree": 3, "disagree": 0}, "on_each_pair's_order": {"agree": 3, "disagree": 0}, "mean_difference": 0.187, "mean_absolute_difference_as_percent_of_the_mean_size": 16.4, "mean_absolute_difference_in_changes_between_members_as_percent_of_their_mean_size": 14.8}, "RPBE against r²SCAN+rVV10": {"on_each_member's_sign": {"agree": 3, "disagree": 0}, "on_each_pair's_order": {"agree": 3, "disagree": 0}, "mean_difference": 0.13, "mean_absolute_difference_as_percent_of_the_mean_size": 11.4, "mean_absolute_difference_in_changes_between_members_as_percent_of_their_mean_size": 18.5}}}, {"quantity": "the segregation energy from a deep layer to the lowest site in the second outermost layer of the atoms that it replaces, with any cover left in place, in eV", "methods_and_checks": ["Plane-wave PAW DFT on slabs in VASP 6.6.1, with no zero-point terms. The structures were relaxed with r²SCAN+rVV10, and any other method is a single point on those. This sort of step missed our check against measurements. Against 6 measured segregation enthalpies on Si(001) and Ge(001), r²SCAN+rVV10 was off by 0.29 eV on average (53% of their mean size), and too low in 4. On the same structures the error was 0.30 eV (53%) in HSE06-D3(BJ), 0.26 eV (47%) in rev-vdW-DF2, 0.28 eV (51%) in RPBE. Of 9 differences over 0.3 eV between those cases, r²SCAN+rVV10 had the right sign in 8, and was off by 0.39 eV (72%) on average. The references are all one laboratory's, from growth that may not have reached equilibrium, and no compound was checked. These checks, and any counts of repeated searches, are from calculations in our DFT code, another code. On our DFT code's structures for 81 cases, VASP's barriers and energies differed from that code's by a mean 0.016 eV in r²SCAN+rVV10 (1.4% of their mean size), by 0.009 eV or less in HSE06-D3(BJ) and RPBE (under 1%), and by 0.031 eV in rev-vdW-DF2 (3%). In the 38 quickest of 64 cases that were repeated whole, r²SCAN+rVV10's values differed by a median 0.013 eV (1%). But three of those searches ended with another path or site, and had values up to fourfold, or 1.5 eV, apart. RPBE has no dispersion term, so can put a state that dispersion binds, as it does a large adsorbed molecule, far too high. The methods' agreement is therefore also counted without it. "], "members": [{"member": "As", "note": "Its own record lists a doubt. Its deep reference's carrier lies at the surface, so the value depends on that depth.", "HSE06-D3(BJ)": -0.36, "RPBE": -0.33}, {"member": "C", "r²SCAN+rVV10": -0.43, "HSE06-D3(BJ)": -0.29, "rev-vdW-DF2": -0.37, "RPBE": -0.42}, {"member": "P", "note": "Its own record lists a doubt. Its deep reference's carrier lies at the surface, so the value depends on that depth.", "HSE06-D3(BJ)": -0.37, "rev-vdW-DF2": -0.33, "RPBE": -0.36}]}]}